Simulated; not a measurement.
{"formula": "CuGa2O4", "space_group": "Imma", "property": "electric field gradients and quadrupole couplings", "method": {"name": "r²SCAN", "program": "dft", "known_error": "In our tests on 74 crystals, none a known magnet or with a U, 83 quadrupole couplings lay typically 10% from the measured ones, but small ones can be far off, and in four salts with nearly degenerate d orbitals Fe's Mössbauer splittings were mostly 1.6 to 3 times too large."}, "notes": ["The gradients are for atoms at rest. Vzz is the tensor's principal value of largest size. A coupling is the size of eQVzz/h, for the isotope's tabulated quadrupole moment Q (Stone, IAEA, INDC(NDS)-0833, 2021). A site's number counts its element's sites in the structure's order.", "The remaining notes are on the crystal's structure and ground state.", "r²SCAN can choose the wrong magnetic order, or give one to a crystal that really has none."], "caution": "Some of these results are doubtful; see the notes after them.", "values": {"sites": {"Cu": {"Vzz_1e21_V_per_m2": -17.5, "asymmetry": 0.04, "Vzz_axis": "along c", "isotope": "63Cu", "quadrupole_coupling_size_MHz": 92.9, "highest_NQR_line_MHz": 46.4}, "Ga1": {"Vzz_1e21_V_per_m2": 3.95, "asymmetry": 0.33, "isotope": "69Ga", "quadrupole_coupling_size_MHz": 16.3, "highest_NQR_line_MHz": 8.32}, "Ga2": {"Vzz_1e21_V_per_m2": 2.01, "asymmetry": 0.35, "isotope": "69Ga", "quadrupole_coupling_size_MHz": 8.3, "highest_NQR_line_MHz": 4.23}, "O1": {"Vzz_1e21_V_per_m2": 5.76, "asymmetry": 0.01, "isotope": "17O", "quadrupole_coupling_size_MHz": 3.56, "highest_NQR_line_MHz": 1.07}, "O2": {"Vzz_1e21_V_per_m2": 7.24, "asymmetry": 0.98, "isotope": "17O", "quadrupole_coupling_size_MHz": 4.48, "highest_NQR_line_MHz": 1.19}}}, "structure": {"cell": {"a": 5.673, "b": 5.782, "c": 8.718}, "sites": [["Cu", "4c", 0.25, 0.25, 0.25], ["Ga", "4a", 0, 0, 0], ["Ga", "4e", 0, 0.25, 0.6402], ["O", "8h", 0, 0.0148, 0.2329], ["O", "8i", 0.2354, 0.25, 0.9866]], "relaxed_in": "r²SCAN", "starting_structure": "a calculated one from the Materials Project"}, "ground_state": {"method": "r²SCAN", "program": "dft", "energy_above_hull_meV_per_atom": 35, "magnetic_order": "antiferromagnetic"}, "notes_on_the_results": {"notes": ["By Löwdin's projections, Cu's d orbitals hold 9.30 electrons, and dxy + dx²−y² − (dxz + dyz)/2 − dz² is −0.63, with z along the axis of Vzz. These counts move charge from anions to cations, so they compare only between sites with like neighbours, and to about 0.03 electron. A positive imbalance makes Vzz more positive, but uneven p orbitals, which aren't counted, often outweigh it.", "The gradients are those of the magnetic state, whose order, uneven filling of the orbitals or slight distortion can give a site a gradient or an asymmetry that the structure's symmetry forbids. Where it makes a site's atoms differ, the largest is given. Vzz runs from +1.77 to +2.01 at Ga2. An NQR line leaves out the hyperfine field of that order, which would split it.", "Where the asymmetry is near 1, Vzz's sign and axis say little.", "The remaining notes are on the crystal's structure and ground state.", "Learned potentials relaxed some other structures of this formula and put them higher, and DFT didn't calculate them, so one may still be lower.", "Without a U, the gap in r²SCAN of a compound with moments on an open d shell can be several times too narrow."]}, "run_times": {"this_property": ["r²SCAN single point with electric field gradients (28 atoms, 192 k-points, spin-polarised): 2.1 min on 16 vCPUs (Intel Xeon).", "r²SCAN single point (28 atoms, 192 k-points, spin-polarised): 71 s on 16 vCPUs (AMD EPYC).", "Together these used 52 vCPU-minutes."]}}